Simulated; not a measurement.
{"formula": "NaBrO3", "space_group": "P2_13", "property": "the electronic and static permittivities, Born charges and optical vibrations at Γ", "method": {"name": "the dielectric response, starting from the crystal as relaxed in r²SCANh", "program": "our DFT code", "run_in": "r²SCANh", "as_run": ["Our DFT code calculated the response to a field and the vibrations at Γ by perturbation theory in r²SCANh, for the relaxed crystal. The force constants come from a coarser k-mesh than usual, and are corrected by the change that r²SCAN shows between the two."], "by_quantity": ["birefringence: r²SCANh, of the electrons alone, at long wavelengths; in size", "refractive index: r²SCANh, of the electrons alone, at long wavelengths"], "in_general": "Perturbation theory gives the electronic permittivity and, except in most magnets, the Born charges. Where it can't take the ground state's functional, another stands in. Harmonic vibrations give the ions' part. Against measurements, r²SCAN's electronic permittivity was typically 5% off (HSE06's 2%), at worst 31% high or 66% low, and the top frequency 3%. Across 120 crystals, r²SCAN's static permittivity was typically 4% off below 20, and 21% above. Our DFT code gives the electrons' response and force constants. A repeat uses VASP. Our own scripts take slopes where runs give only forces or Berry phases, impose symmetry and sum rules, find the modes, and apply Gonze and Lee's formulas."}, "notes": ["Our DFT code calculated the response to a field and the vibrations at Γ by perturbation theory in r²SCANh, for the relaxed crystal. The force constants come from a coarser k-mesh than usual, and are corrected by the change that r²SCAN shows between the two."], "values": {"electronic_permittivity": 2.59, "static_permittivity": 5.7, "refractive_index": 1.608, "birefringence": 0, "lowest_optical_vibration_at_Γ_in_cm⁻¹": 69, "highest_vibration_at_Γ_without_the_longitudinal_shift_in_cm⁻¹": 852, "highest_vibration_at_Γ_with_the_longitudinal_shift_in_cm⁻¹": 871}, "structure": {"cell": {"a": 6.654}, "sites": [["Na", "4a", 0.0779, 0.0779, 0.0779], ["Br", "4a", 0.4034, 0.4034, 0.4034], ["O", "12b", 0.0048, 0.2145, 0.4029]], "relaxed_in": "r²SCANh", "starting_structure": "a measured one from the Crystallography Open Database"}, "notes_on_the_results": {"notes": ["Electronic permittivity ε∞, with the ions held: 2.59. Well below the gap and above the vibrations, the mean gives a refractive index of 1.608.", "Born charges in e, as means over directions: Na +1.16, Br +2.54 (principal values +1.99, +2.82 and +2.82), O −1.23 (principal values −2.03, −0.86 and −0.81).", "Static permittivity, with the ions free and the cell held: 5.65. Of the 3.06 that the ions add to the mean, 0.80 comes from the vibration at 160 cm⁻¹ (kinetic energy 55% Na and 39% O), 0.54 from that at 82 cm⁻¹ (45% Br, 35% O and 21% Na) and 0.49 from that at 138 cm⁻¹ (65% O and 31% Na). The polar vibrations' mean frequency, weighted by what each adds and taken over inverse squares, is 139 cm⁻¹.", "Optical vibrations at Γ, without the longitudinal shift, run from 69 to 852 cm⁻¹, and number 57. The lowest one's kinetic energy is 47% Br, 38% O and 15% Na, and the highest one's 86% O and 14% Br. With the field that a long polar wave brings, the highest frequency in any direction is 871 cm⁻¹, and that vibration's kinetic energy is 80% O and 20% Br."]}, "run_times": {"this_calculation": ["Our DFT code, r²SCANh DFPT Γ-point phonons with their ground state (20 atoms, 3×3×3 k-mesh): 12 min on 32 vCPUs (Intel Xeon).", "Our DFT code, r²SCAN DFPT Γ-point phonons with their ground state, 2 runs (20 atoms): 49 s (3×3×3 k-mesh) and 69 s (32 k-points) on 16 vCPUs (AMD EPYC).", "Our DFT code, r²SCANh single point (20 atoms, 3×3×3 k-mesh): 16 s on 16 vCPUs (AMD EPYC).", "Our DFT code, r²SCANh DFPT permittivity and Born charges with their ground state (20 atoms, 3×3×3 k-mesh): 1.7 min on 32 vCPUs (AMD EPYC).", "Together these used 8.0 vCPU-hours."]}}